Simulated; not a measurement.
{"title": "HF breaking the Ge–Ge back bond of (*Ge)₂GeBr₂, on Ge(111), with one Br on each top Ge atom (after 1 Br₂)", "sort": "cleavage of a back bond", "process": "chemical etching, by neutral molecules or atoms in a vacuum, with no ions, light or solvent", "equation": "(*Ge)₂GeBr₂ + HF(g) → (*Ge)GeBr₂F + *GeH", "notation": "A star marks an atom that is bound to the rest of the solid, a dot a dangling bond, and (g) one molecule or atom in the gas.", "surface": "Ge(111), with one Br on each top Ge atom. It was made from the H-ended face, with Br in place of each H. The surface had already been through (*Ge)₃GeBr + Br₂(g) → (*Ge)₂GeBr₂ + *GeBr. Each earlier step gave the lowest such product that a search found, whatever its barrier. A freer search of one of those steps ended with another bond broken, and the search for this step didn't start from that form, whatever its energy. Br74 also leans on Ge37, at 2.7 Å, which the site's formula leaves out. Br74 also leans on Ge40, at 2.7 Å, which the site's formula leaves out.", "molecules": ["HF, hydrogen fluoride"], "series": [{"series": "A molecule breaks one of a surface atom's bonds (the proton's relay: none; the surface: Ge(111), with one Br on each top Ge atom; the site: 1; the bond: to *Ge (a back bond); the atom's end groups: Br₂; the atom's bonds to the solid: 2; the earlier steps: 1 × Br₂)", "what_changes": "the etchant", "here": "HF"}, {"series": "A molecule breaks one of a surface atom's bonds (the etchant: HF; the proton's relay: none; the atom's end groups: Br₂; the atom's bonds to the solid: 2; the earlier steps: 1 × Br₂; the kind of bond: one to the solid)", "what_changes": "the surface and its site", "here": "Ge(111), with one Br on each top Ge atom; site 1; (*Ge)₂GeBr₂; bond to *Ge (a back bond)"}, {"series": "A molecule breaks one of a surface atom's bonds (the etchant: HF; the proton's relay: none; the surface: Ge(111), with one Br on each top Ge atom; the site: 1; the atom's end groups at first: Br; the kind of bond: one to the solid; the earlier steps' gas: Br₂)", "what_changes": "the number of earlier steps on that atom", "here": "1, (*Ge)₂GeBr₂, bond to *Ge (a back bond)"}], "method": {"slab": "The slab was cut from the bulk crystal, with 3 bilayers and an H-capped back. The lowest bilayer and its H are held. For this record DFT relaxed all but the 27 held atoms of the slab's 74 (Ge₅₄H₉Br₁₁), in a periodic cell of 12.00 by 12.00 Å at 120° (1.25 nm²) that is 27.5 Å high.", "dft": "Plane-wave PAW DFT, with a cutoff of 570 eV (around which the plane waves fade out), a 2×2 mesh of k-points shifted from Γ by 0.5 and 0.5 of a step, Gaussian smearing of 0.01 eV and a dipole correction. Each gas is one molecule in a box, at the same cutoff. Structures were converged on r²SCAN+rVV10's own forces, to 0.03 eV/Å unless a doubt says otherwise, by our optimiser, in which a learned potential only chooses the next point. Each energy is then a single point with a search for lower electronic states, magnetic ones included. The values in HSE06-D3(BJ), rev-vdW-DF2 and RPBE are such single points on r²SCAN+rVV10's structures, and not those methods' own minima or saddles. RPBE has no dispersion term, so can put a state that dispersion binds, as it does a large adsorbed molecule, far too high.", "search": "Paths were searched with the potential PET-MAD (PET-MAD-S 1.6, learned from r²SCAN without spin), with D3(BJ) added. From 2 choices of reacting atoms it relaxed 176 poses with the bonds half made, tried to climb from 23 of them to saddles, and drove the bonds from 26 other starts, and found 4 paths, repeats included. 4 of the lowest paths were then tried in DFT. The record gives one that runs downhill from the gas if there is one, and otherwise the lowest, preferring those without side reactions. Each saddle has a negative curvature in DFT, and was followed down on both sides. A lower path, or another reaction altogether, may exist. Any barrier between the gas and the path's start wasn't searched for in DFT. Beside those counts, a second search from 40 new starts, with another learned potential, offered DFT no further path. The lowest product was also sought by a second search, from new starts.", "zero_point_terms": "They are harmonic, from the vibrations of 11 atoms at and around the reacting bonds, with all the others held.", "warnings": "The optimiser's points go through the program's interface for dynamics, which can warn of a trajectory's energy whenever the search jumps to an unrelated structure. A real change of electronic state at a given structure shows against its single point, and is then listed as a doubt."}, "known_errors": ["Where 17 saddles from the same search were set against experiments, mostly for small molecules on silicon and metals, r²SCAN+rVV10's energy from the gas was off by 0.38 eV on average (70% of their mean size), and too low in 16. Against seven measured activation energies of eliminations from silanes, halodisilanes and germanes in the gas, r²SCAN+rVV10 with zero-point terms was off by 0.18 eV on average (8%), and missed our mark on the changes between like reactions (0.28 eV off, or about 100% of their mean size). On those molecules ωB97M-V (7%) and CCSD(T) (5%) met our marks. The highest step of one atom's removal didn't predict the measured activation energies of eight whole etches of Si and SiO₂, and missed our mark. Three of those, all by halogens or their atoms, had a stage for which no path to a stable product was found, and the other five were off by 0.8 eV on average (about 80%).", "In a random 44 steps with a whole barrier, a harder search from another seed moved that by a mean 0.04 eV (3%), and lowered no highest saddle by over 0.05 eV, but in two it found only a barrier 0.3 or 0.5 eV (5 or 48%) higher. Of eight with a partial or stray path, it lowered one by 1.05 eV (75% of those barriers' mean). Of 11 with no barrier, it gave a saddle in one. ", "Energies are electronic ones, extrapolated to no smearing, with no zero-point, thermal or entropy terms and no spin–orbit coupling. They hold for this slab and coverage, and the slab's size wasn't varied for this case.", "A surface that earlier steps prepared may not be in its lowest form. "], "doubts": ["Some of these results are doubtful; see the notes after them."], "reacting_bonds": {"mechanism_searched": "The reacting Ge atom gains F, and the Ge atom from which it parts gains H.", "site_and_mechanism": "directly", "bonds_to_form": ["Ge46–F75", "Ge37–H76"], "bonds_to_break": ["F75–H76", "Ge46–Ge37"]}, "outcome": "One saddle was found on the path.", "values": [{"quantity": "barrier, for a later part of the step, with further reactions", "definition": "The energy of the saddle less that of the path's start. It isn't that of the equation as written, since other bonds have changed too (in the saddle, Ge40–Ge46 parted or parting; in the path's start, Ge40–Ge46 parted).", "eV": {"r²SCAN+rVV10": 1.14, "HSE06-D3(BJ)": 1.27, "rev-vdW-DF2": 1.35, "RPBE": 1.82}, "agreement": "The slab's 3 methods with dispersion span 0.21 eV, or 18% of r²SCAN+rVV10's value.", "zero_point_term_to_add_eV": {"r²SCAN+rVV10": -0.12}}, {"quantity": "saddle's energy from the gas, for a later part of the step, with further reactions", "definition": "The energy of the saddle less that of the reactants apart. It's negative where the saddle lies below the gas's level. It isn't that of the equation as written, since other bonds have changed too (in the saddle, Ge40–Ge46 parted or parting).", "eV": {"r²SCAN+rVV10": -0.78, "HSE06-D3(BJ)": -0.38, "rev-vdW-DF2": -0.66, "RPBE": -0.94}, "agreement": "The slab's 3 methods with dispersion agree on the sign, and span 0.40 eV, or 51% of r²SCAN+rVV10's value. RPBE, without dispersion, has the same sign as r²SCAN+rVV10.", "zero_point_term_to_add_eV": {"r²SCAN+rVV10": -0.09}}, {"quantity": "reverse barrier, for a part of the step, with further reactions", "definition": "The energy of the saddle less that of the path's end. It isn't that of the equation as written, since other bonds have changed too (in the saddle, Ge40–Ge46 parted or parting; in the path's end, Ge40–Ge46 parted).", "eV": {"r²SCAN+rVV10": 0.57, "HSE06-D3(BJ)": 0.47, "rev-vdW-DF2": 0.49, "RPBE": 0.79}, "agreement": "The slab's 3 methods with dispersion span 0.10 eV, or 18% of r²SCAN+rVV10's value.", "zero_point_term_to_add_eV": {"r²SCAN+rVV10": -0.07}}, {"quantity": "reaction energy, with further reactions", "definition": "The energy of the path's end less that of the reactants apart. It's negative where the step releases energy. The product is the minimum in which this path ends, and may not be the lowest. It isn't that of the equation as written, since other bonds have changed too (in the path's end, Ge40–Ge46 parted).", "eV": {"r²SCAN+rVV10": -1.36, "HSE06-D3(BJ)": -0.85, "rev-vdW-DF2": -1.14, "RPBE": -1.74}, "agreement": "The slab's 3 methods with dispersion agree on the sign, and span 0.51 eV, or 38% of r²SCAN+rVV10's value. RPBE, without dispersion, has the same sign as r²SCAN+rVV10.", "zero_point_term_to_add_eV": {"r²SCAN+rVV10": -0.02}}, {"quantity": "reaction energy to the lowest product found", "definition": "The same equation's energy, to the lowest product of a separate search over sites and conformers, which a learned potential proposed and DFT relaxed. No path to that product was calculated. This case's series take this value. Its route or site: directly. In it Ge40 is bonded to H76, Ge49, Ge50 and Ge31; Ge46 is bonded to F75, Br73, Br64 and Ge37; F75 is bonded to Ge46; H76 is bonded to Ge40.", "eV": {"r²SCAN+rVV10": -0.6, "HSE06-D3(BJ)": -0.35, "rev-vdW-DF2": -0.19, "RPBE": 0.17}, "agreement": "The slab's 3 methods with dispersion agree on the sign, and span 0.41 eV, or 68% of r²SCAN+rVV10's value. RPBE, without dispersion, has the opposite sign to r²SCAN+rVV10."}], "notes": ["No rate is given, since the barrier or the vibrations that were calculated don't support one.", "HSE06-D3(BJ)'s values are less sure, since the program warned of the surface before the step and the path's end (dispersion reference change, gap may close)."], "states": {"about": "All of these are r²SCAN+rVV10's, unless a key names another method. An atom's number is its place in the cell, and a bonded neighbour is any atom within about 1.3 times the sum of the covalent radii, which at a saddle can be a mere contact. Energies count from the surface before the step, with any arriving gas far away. An imaginary wavenumber is from DFT's curvature along a direction that the optimiser's model gave, so its size is a lower limit. Stiff vibrations are the harmonic ones above 1300 cm⁻¹, of the atoms around the reacting bonds alone. Bader's charges are left out where their basins were doubtful, and on a slab with covalent bonds between like atoms, where their signs can mislead. Löwdin's are on another scale, and are too positive by the electrons that their orbitals miss, as their mean shows. Atoms' moments are Hirshfeld's. A slab's gap and edges are those of the whole thin slab at its k-points, surface states and underside included, so they aren't the material's own. Those points omit Γ, so they can overstate even the slab's gap, and serve only to compare states. Where a molecule has no bound empty level, its LUMO is a state of its box. The dipole is the whole cell's, and is positive where its positive end is on top.", "in_order": [{"state": "the surface before the step", "is": "a minimum", "lengths_Å": {"Ge46–Ge37": 2.89}, "bonded_neighbours_Å": {"Ge37": "Ge47 2.40, Ge52 2.44, Ge28 2.59, Ge46 2.89, Br74 2.73", "Ge46": "Br73 2.35, Br64 2.39, Ge37 2.89, Ge40 2.89"}, "loewdin_charges_e": {"Ge37": 0.03, "Ge46": 0.34, "mean of all atoms": 0.03}, "gap_eV": {"r²SCAN+rVV10": 0.82, "HSE06-D3(BJ)": 1.06}, "band_edges_from_the_vacuum_eV": {"r²SCAN+rVV10": {"highest_filled": -5.96, "lowest_empty": -5.15}, "HSE06-D3(BJ)": {"highest_filled": -6.11, "lowest_empty": -5.04}}, "dipole_e_Å": -0.96}, {"state": "the arriving gas", "is": "a molecule of HF", "lengths_Å": {"F75–H76": 0.92}, "stiff_vibrations_per_cm": [4095], "bonded_neighbours_Å": {"F75": "H76 0.92", "H76": "F75 0.92"}, "loewdin_charges_e": {"F75": -0.46, "H76": 0.53, "mean of all atoms": 0.04}, "homo_lumo_gap_eV": {"r²SCAN+rVV10": 9.73, "HSE06-D3(BJ)": 10.74}}, {"state": "the path's start", "is": "a minimum", "energy_eV": -1.92, "lengths_Å": {"Ge46–F75": 2.37, "Ge37–H76": 3.7, "F75–H76": 0.96, "Ge46–Ge37": 6.32}, "stiff_vibrations_per_cm": [3288], "bonded_neighbours_Å": {"Ge37": "Ge52 2.44, Ge47 2.45, Ge28 2.45", "Ge46": "Br73 2.37, Br64 2.37", "F75": "H76 0.96", "H76": "F75 0.96"}, "loewdin_charges_e": {"Ge37": -0.17, "Ge46": 0.5, "F75": -0.41, "H76": 0.43, "mean of all atoms": 0.03}, "gap_eV": {"r²SCAN+rVV10": 0.78, "HSE06-D3(BJ)": 1.1}, "dipole_e_Å": -1.09, "other_bonds_since_the_reactants": "Ge40–Ge46 parted"}, {"state": "the saddle", "is": "a saddle", "energy_eV": -0.78, "lengths_Å": {"Ge46–F75": 1.99, "Ge37–H76": 1.66, "F75–H76": 1.38, "Ge46–Ge37": 4.83}, "angles_deg": {"H76–F75–Ge46": 160, "Ge37–Ge46–F75": 16, "F75–H76–Ge37": 156, "Ge46–Ge37–H76": 20}, "imaginary_wavenumber_per_cm": 759, "bonded_neighbours_Å": {"Ge37": "H76 1.66, Ge47 2.40, Ge52 2.40, Ge28 2.49", "Ge46": "F75 1.99, Br73 2.42, Br64 2.43", "F75": "Ge46 1.99", "H76": "Ge37 1.66"}, "loewdin_charges_e": {"Ge37": -0.1, "Ge46": 0.52, "F75": -0.49, "H76": 0.18, "mean of all atoms": 0.03}, "gap_eV": {"r²SCAN+rVV10": 0.4, "HSE06-D3(BJ)": 0.76}, "dipole_e_Å": -1.65, "other_bonds_since_the_reactants": "Ge37–Br74 and Ge40–Ge46 parted"}, {"state": "the path's end", "is": "a minimum", "energy_eV": -1.36, "lengths_Å": {"Ge46–F75": 1.79, "Ge37–H76": 1.51, "F75–H76": 3.25, "Ge46–Ge37": 5.4}, "stiff_vibrations_per_cm": [2224], "bonded_neighbours_Å": {"Ge37": "H76 1.51, Ge47 2.41, Ge52 2.41, Ge28 2.41", "Ge46": "F75 1.79, Br73 2.39, Br64 2.40", "F75": "Ge46 1.79", "H76": "Ge37 1.51"}, "loewdin_charges_e": {"Ge37": 0.05, "Ge46": 0.66, "F75": -0.51, "H76": -0.03, "mean of all atoms": 0.03}, "moments_muB": {"cell": 0.0, "Ge46": 0.2, "Ge40": -0.13, "Br64": 0.11}, "gap_eV": {"r²SCAN+rVV10": 0.02, "HSE06-D3(BJ)": 0.02}, "dipole_e_Å": -1.54, "other_bonds_since_the_reactants": "Ge37–Br74 and Ge40–Ge46 parted"}]}, "structures": {"about": "Positions in Å of the reacting groups and the atoms that hold them, with the vacuum along +z. The minima and saddles are r²SCAN+rVV10's. The slab is periodic in its plane, so two bonded atoms may be printed a cell apart.", "the path's start": "Ge28 1.94 8.11 11.67; Ge37 2.38 7.88 14.07; Ge46 3.40 7.06 20.25; Ge47 2.05 10.20 14.78; Ge52 0.19 7.00 14.73; Br64 3.87 9.37 20.27; Br73 5.53 6.18 19.73; F75 2.93 7.06 17.93; H76 2.01 7.08 17.67", "the saddle": "Ge28 2.04 8.07 11.76; Ge37 2.05 8.08 14.25; Ge46 2.84 7.40 18.97; Ge47 1.91 10.40 14.83; Ge52 -0.02 7.00 14.84; Br64 3.74 9.47 19.86; Br73 4.88 6.11 19.09; F75 3.07 7.76 17.02; H76 2.84 7.72 15.66", "the path's end": "Ge28 1.94 8.12 11.56; Ge37 1.94 8.11 13.98; Ge46 3.09 7.49 19.22; Ge47 2.04 10.34 14.86; Ge52 0.04 6.91 14.85; Br64 4.03 9.47 20.19; Br73 4.74 5.79 19.57; F75 3.46 7.81 17.50; H76 3.20 7.34 14.29"}, "notes_on_the_results": {"doubts": ["The layer is crowded, with a Br of the reacting atom 3.31 Å from another atom's, and the energies include that strain or its relief.", "At the path's start Ge37–Ge46 parted already. No saddle was located for that, and one may lie higher.", "By the path's start, Ge40–Ge46 parted too. The equation doesn't show that, and the energies include it.", "By the path's end, Ge37–Br74 parted too. The equation doesn't show that, and the energies include it.", "A lower electronic state turned up at the path's end, and was relaxed there. The path itself was followed in a higher one.", "One of the potential's lowest adsorbed complexes reacted as DFT relaxed it, by this step or another, so there may be a way with no barrier.", "In the surface before the step Br74 lies 2.8 Å under Ge46, where it may not get directly from the gas.", "The program warned of the electronic state or energy of the path's end (changed order)."]}, "run_times": ["r²SCAN+rVV10 relaxation, with the learned potential PET-MAD choosing the steps, 12 runs (72 to 76 atoms): 64 to 533 s each on 16 vCPUs (AMD EPYC, Intel Xeon).", "r²SCAN+rVV10 single point, with a search for lower electronic states, 15 runs (72 to 76 atoms): 94 to 965 s each on 16 vCPUs (AMD EPYC, AMD EPYC 9755, Intel Xeon).", "search for the lowest product with the learned potential PET-MAD and D3(BJ), 3 runs (74 to 76 atoms): 361 to 439 s each on 16 vCPUs (AMD EPYC).", "r²SCAN+rVV10 relaxation of a molecule in the DFT code, with the learned potential PET-MAD choosing the steps, 2 runs (2 atoms): 9 to 11 s each on 8 vCPUs (AMD EPYC).", "r²SCAN+rVV10 single point of a molecule in the DFT code, with a search for lower electronic states, 2 runs (2 atoms): 12 to 17 s each on 8 vCPUs (AMD EPYC).", "relaxations with the learned potential PET-MAD and D3(BJ) (74 atoms): 257 s on 8 vCPUs (AMD EPYC).", "search for the step's paths with the learned potential PET-MAD and D3(BJ) (76 atoms): 4,735 s on 16 vCPUs (AMD EPYC).", "starts for a second search with the learned potential PET-MAD and D3(BJ) (76 atoms): 235 s on 8 vCPUs (AMD EPYC).", "searches for saddles and their ends with a learned potential, and not DFT (76 atoms): 45 s on one shared H100.", "r²SCAN+rVV10 search for saddles and their ends in the DFT code, with the learned potential PET-MAD choosing the steps (76 atoms): 6,097 s on 16 vCPUs (Intel Xeon).", "first guesses at the step's saddles with the learned potential PET-MAD and D3(BJ) (76 atoms): 292 s on 16 vCPUs (AMD EPYC).", "relaxations with a learned potential, and not DFT (76 atoms): 17 s on one shared H100.", "checks of the proposed structures with the learned potential PET-MAD and D3(BJ) (76 atoms): 47 s on 8 vCPUs (AMD EPYC).", "rev-vdW-DF2 single point, with a search for lower electronic states, 2 runs (74 to 76 atoms): 110 to 586 s each on 16 vCPUs (AMD EPYC, Intel Xeon).", "RPBE single point, with a search for lower electronic states, 2 runs (74 to 76 atoms): 237 to 526 s each on 16 vCPUs (Intel Xeon).", "HSE06-D3(BJ) single point, with a search for lower electronic states, 2 runs (74 to 76 atoms): 28 to 33 s each on one H100.", "rev-vdW-DF2 single point of a molecule in the DFT code, with a search for lower electronic states (2 atoms): 9 s on 8 vCPUs (AMD EPYC).", "RPBE single point of a molecule in the DFT code, with a search for lower electronic states (2 atoms): 6 s on 8 vCPUs (AMD EPYC).", "HSE06-D3(BJ) single point of a molecule in the DFT code, with a search for lower electronic states (2 atoms): 12 s on 8 vCPUs (AMD EPYC).", "rev-vdW-DF2 single points on 3 structures in the DFT code, with a search for lower electronic states (76 atoms): 909 s on 16 vCPUs (Intel Xeon).", "RPBE single points on 3 structures in the DFT code, with a search for lower electronic states (76 atoms): 1,163 s on 16 vCPUs (AMD EPYC).", "HSE06-D3(BJ) single points on 3 structures in the DFT code, with a search for lower electronic states (76 atoms): 83 s on one H100.", "r²SCAN+rVV10 force constants by finite differences in the DFT code, 4 runs (74 to 76 atoms): 764 to 3,166 s each on 16 vCPUs (AMD EPYC, Intel Xeon).", "r²SCAN+rVV10 force constants by finite differences in the DFT code (2 atoms): 25 s on 8 vCPUs (AMD EPYC)."]}